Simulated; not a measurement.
{"formula": "Eu2ZnVO2Se2", "space_group": "P3m1", "property": "band gap", "method": {"name": "HSE06, without phonons or spin–orbit coupling", "program": "our DFT code", "known_error": "In our tests on three rock-salt chalcogenides of divalent europium, HSE06's gap was 1 to 1.5 eV narrower than the measured one, and we have no test on its other compounds."}, "notes": ["Whether the gap is direct is judged in the zone of the magnetic cell, which is twice as large as the crystal's primitive cell and folds its bands.", "With divalent europium this gap depends on the code: VASP's is usually about 0.3 eV narrower than our DFT code's.", "HSE06 can hold up moments and open a false gap in a compound that is really a metal, as many with one d electron or a mixed valence are.", "HSE06 with spin–orbit coupling isn't set up here for magnets.", "The remaining notes are on the crystal's structure and ground state.", "r²SCAN can make the volume of a compound of divalent Eu 5% too small.", "r²SCAN can give a metal moments that are too large, or that the real one lacks, and can choose the wrong order."], "caution": "The crystal's structure or ground state is in some doubt; see the notes after the results.", "structure": {"cell": {"a": 3.937, "c": 11.929}, "sites": [["Eu", "1a", 0, 0, 0], ["Eu", "1b", "1/3", "2/3", 0.5018], ["Zn", "1c", "2/3", "1/3", 0.2247], ["V", "1c", "2/3", "1/3", 0.7192], ["O", "1c", "2/3", "1/3", 0.0665], ["O", "1c", "2/3", "1/3", 0.559], ["Se", "1a", 0, 0, 0.3078], ["Se", "1b", "1/3", "2/3", 0.819]], "relaxed_in": "r²SCAN", "starting_structure": "a calculated one from the Open Quantum Materials Database"}, "values": {"band_gap_eV": 0.99, "gap_type": "indirect", "least_direct_gap_eV": 1.12, "band_gap_with_spin_orbit_eV": null}, "ground_state": {"method": "r²SCAN", "program": "our DFT code", "energy_above_hull_meV_per_atom": 238, "band_gap_eV": 0.0, "magnetic_order": "antiferromagnetic", "kind_of_order_is_decided_in_this_method": false}, "notes_on_the_results": {"notes": ["The structure was relaxed as a metal's, since r²SCAN leaves it no gap.", "The remaining notes are on the crystal's structure and ground state.", "The magnetic order is undecided, since the lowest states are too close to rank with confidence.", "The V ions lie on a symmetry axis and, by a rough count from the net moment, may have their d level partly filled, and no run started from a Jahn–Teller distortion that alternates from ion to ion. So r²SCAN could have missed a gap that needs such a distortion, or an order of the orbitals or charges.", "r²SCAN puts europium's filled 4f states too high, which often closes a gap. In that functional the crystal's electrons nearly fill whole bands, so the real one may well be a semiconductor."]}, "run_times": {"this_property": ["Our DFT code, HSE06 single point with band energies, 2 runs (16 atoms, 98 k-points, bands at 5 k-points, spin-polarised): 2.5 to 3.1 min each on 32 vCPUs.", "Our DFT code, PBEsol+U single point, 2 runs (16 atoms, 16 k-points, spin-polarised): 18 to 19 s each on 4 vCPUs (Intel Xeon).", "Our DFT code, PBEsol+U search for the lowest filling of the orbitals (16 atoms, 16 k-points, spin-polarised, light settings): 2.5 min on 4 vCPUs (Intel Xeon).", "Together these used 3.2 vCPU-hours."]}}